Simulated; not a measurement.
{"formula": "MgF2", "space_group": "P4_2/mnm", "property": "barrier to an ion's migration", "of": {"ion": "F", "charge": -1, "mechanism": "interstitial", "path": "the easiest"}, "method": {"name": "HSE06 in a supercell, on paths from nudged elastic bands in the learned potential PET-MAD", "program": "The DFT code, with UPET 0.3.1 and ASE 3.30 for the paths", "known_error": "In our tests on 21 barriers of charged defects in insulators, nearly all of them vacancies, HSE06 missed the measured one by 0.16 eV on average and was too low in 17, where r²SCAN missed by 0.13 eV."}, "notes": ["The barrier is the least energy, above the lowest form of one isolated interstitial, at which the hops that were found join into an endless path. The energy to make the interstitial, its binding to other defects, and zero-point motion are left out.", "The potential's own figures, the hops' lengths and the size corrections come from structures that the learned potential PET-MAD relaxed and DFT didn't. The potential was trained on r²SCAN, and has no notion of charge.", "Each energy has its own size correction, for the strain between the defect and its periodic copies, which the potential finds in a cell of 288 atoms.", "HSE06 samples the supercell's whole zone with one special k-point.", "Fixed settings of the search for hops, unless a run says otherwise: BFGS relaxes the defect's forms to 0.015 eV/Å or for 150 steps, whichever comes first. Each hop is first relaxed halfway along, in up to 5 of the roomiest ways past the atoms in between. Only hops that may bear on a barrier, and a few more, get a band, by one of those ways. Another way gets one only if its middle lies below that band's top, so a lower way can be missed. A band starts with 5 to 9 images between its ends, and has springs of 1 eV/Å² and the improved tangent. FIRE moves it to 0.3 eV/Å or for 25 steps, and then, with its top image climbing and looser limits for the others, to 0.04 eV/Å or for 80 steps. A band that passes a resting place is split there. A top image that hasn't settled is then moved on its own, by BFGS. A hop is given up if its ends relax to other places, if over 0.12 eV/Å is left on its top image, or if an atom jumps over 2.2 Å between images. In a larger cell BFGS relaxes each form and saddle to 0.01 eV/Å or for 110 steps, with a saddle kept from moving along its unstable mode, or along its band if none is found. It counts as lost there if its fastest atom's distance to one of its 4 nearest neighbours changes by over 0.3 Å. Any band still running 120 minutes into the search is stopped, and so is any relaxation at 180 minutes.", "Fixed settings of the denser bands in PET-MAD: up to 12 hops that still have no saddle, and may decide the easiest path or the barrier that was asked for, get such bands from two starts, and keep the lower. Those have 7 to 35 images between their ends, whatever number the run has set, and springs of 5 eV/Å². FIRE moves them whole for up to 250 steps, and only then do their top images climb, by BFGS. They are given up 220 minutes into the search, and in this potential the search's other two limits on time are 180 minutes longer than usual.", "Fixed settings of DFT's correction of a hop: it takes up to 10 quasi-Newton steps, which start from the potential's force constants and move no atom over 0.2 Å. They end once the next is predicted to change the energy by under 0.02 eV, or 0.06 after the last that is allowed, and that change is added. A saddle whose first forces reach 0.15 eV/Å (rms) is also tested by a step off it, if any step is left. HSE06 takes its own such steps after the semilocal functional's, from that one's geometry and force constants wherever it has settled the cell.", "The remaining notes are on the crystal's structure and ground state.", "The gap of a halide in r²SCAN is typically 25 to 35% too narrow, by our tests."], "caution": "Some of these results are doubtful; see the notes after them.", "structure": {"cell": {"a": 4.622, "c": 3.046}, "sites": [["Mg", "2a", 0, 0, 0], ["F", "4f", 0.303, 0.303, 0]], "relaxed_in": "r²SCAN", "starting_structure": "a calculated one from the Materials Project"}, "values": {"barrier_eV": 0.0, "path_crosses_the_crystal": "along c", "hops_calculated_in_DFT": [{"between": "form A and form A", "length_Å": 1.51, "saddle_above_the_lowest_form_eV": 0.0}, {"between": "form A and form B", "atoms_move_by_Å": [1.31, 0.86], "saddle_above_the_lowest_form_eV": 0.0}], "energy_above_the_lowest_form_eV": {"form B": 0.0, "form A": 0.0}, "neighbours_of_the_moving_ion": {"at_the_limiting_saddle": "3 Mg at 2.07 to 2.24 Å and 5 F at 2.22 to 2.53 Å", "nearest_other_atom_there": "Mg at 2.47 Å", "nearest_Mg_there_had_they_not_moved": "2.23 to 2.41 Å"}, "size_correction_in_the_barrier_eV": -0.01, "by_the_learned_potential_alone": {"barrier_eV": 0.04, "energies_along_the_limiting_hop_without_size_correction_eV": [0.0, 0.02, 0.02, 0.06, 0.06, 0.05, 0.01], "limiting_hop_bows_by_Å": 0.6}}, "ground_state": {"method": "r²SCAN", "program": "dft", "energy_above_hull_meV_per_atom": 0, "magnetic_order": "none"}, "notes_on_the_results": {"notes": ["The supercell has 48 atoms and repeats every 8.9 Å, with the crystal's lattice held. The interstitial is made by adding F⁻, against a uniform background charge, so no polaron goes with it. The lattice is r²SCAN's, and HSE06's own could give another barrier. The potential has no notion of charge, so its own energies may be those of another charge.", "As the potential relaxes it, without DFT, the interstitial can rest in several forms. Form A is at (0.06, 0.47, 0.23), with 2 Mg at 2.04 to 2.09 Å and 4 F at 2.24 to 2.38 Å. Form B, which is 0.03 eV higher, is a pair of F atoms 2.17 Å apart, in place of one on a site of F.", "The potential's figures are counted from its own lowest form, which it puts 0.03 eV below the one that is lowest in HSE06.", "As the potential relaxes it, form A has equivalent places 0.6 Å apart, which the search counts as one. No saddle was sought for the step between them, so if the path needs that step, the barrier may be higher.", "For comparison, r²SCAN by the DFT code puts the limiting saddle −0.01 eV above the same form of the interstitial, with the same correction for the cell's size, where HSE06 has 0.00.", "On the interstitial and the saddle as r²SCAN had relaxed them, HSE06 found forces of 0.03 and 0.04 eV/Å (rms), for which the change from relaxing, under 0.02 eV, was only estimated.", "HSE06's barrier was sought only for the easiest path. In the semilocal functional, the easiest path takes 0.00 eV, and joining hops into one network in all three directions takes 0.01 eV, by a calculation that rests partly on structures which only the potential relaxed.", "In the supercell the potential has 0.06 eV for the saddle that limits its own easiest path, and on the same structures, with no atom moved, a second potential, PET-OMat, has 0.01 eV.", "The search follows a limited number of forms and hops, and can miss a lower path. Of 3 candidate hops, all were followed to a saddle, and 1 of those proved to be several hops in a row.", "The remaining notes are on the crystal's structure and ground state.", "The crystal's relaxation began in space group Pnnm with 6 atoms in the primitive cell, and ended within 0.03 Å of the higher symmetry of space group P4_2/mnm."]}, "run_times": {"this_property": ["HSE06 single point, 5 runs: from 5 s (6 atoms, 54 k-points) to 18 s (49 atoms, 1 k-point, charged cell) on 16 vCPUs (AMD EPYC), summing to 72 s.", "r²SCAN single point, 9 runs: from 4 s (6 atoms, 54 k-points) to 13 s (49 atoms, 1 k-point, charged cell) on 4 vCPUs (AMD EPYC), summing to 88 s.", "The learned potential PET-MAD, relaxations and nudged elastic bands for an interstitial's hops, then single points of the smaller cell in PET-OMat (49 atoms, at least 3 paths, minima and saddles relaxed again with 289 atoms): 4.0 min on 16 vCPUs (AMD EPYC).", "The learned potential PET-MAD, finite-difference Hessian to precondition DFT's steps, 4 runs (49 atoms): 35 to 48 s each on 4 vCPUs (AMD EPYC), summing to 2.9 min.", "Together these used 1.7 vCPU-hours."]}}